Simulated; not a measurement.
{"formula": "Au8In3", "space_group": "C2/m", "property": "Mössbauer parameters", "of": {"nucleus": "197Au"}, "method": {"name": "r²SCAN", "program": "dft", "known_error": "Those of linear gold(I) were 11 to 38% too small, and those of square-planar gold(III) up to 1.9 mm/s off, most of all where the measured one is near zero."}, "notes": ["Spin–orbit coupling is left out, which can move the gradients at and beside Au and In. In our tests it moved some heavy elements' by next to nothing, and Bi's in Bi₂Se₃ by over half."], "caution": "Some of these results are doubtful; see the notes after them.", "structure": {"cell": {"a": 9.574, "b": 4.06, "c": 10.765, "beta": 102.91}, "sites": [["Au", "4i", 0.1654, 0, 0.2697], ["Au", "4i", 0.2745, 0, 0.9082], ["Au", "4i", 0.3696, 0, 0.5444], ["Au", "4i", 0.4471, 0, 0.1785], ["In", "2a", 0, 0, 0], ["In", "4i", 0.1082, 0, 0.6422]], "relaxed_in": "r²SCAN", "starting_structure": "a calculated one from the Alexandria database"}, "values": {"sites": {"Au1": {"isomer_shift_mm_per_s": null, "quadrupole_splitting_mm_per_s": 0.47, "Vzz_1e21_V_per_m2": 4.38, "asymmetry": 0.28, "Vzz_axis": "at 47° to its shortest bond (to Au)"}, "Au2": {"isomer_shift_mm_per_s": null, "quadrupole_splitting_mm_per_s": 0.26, "Vzz_1e21_V_per_m2": 2.46, "asymmetry": 0.09, "Vzz_axis": "at 44° to its shortest bond (to Au)"}, "Au3": {"isomer_shift_mm_per_s": null, "quadrupole_splitting_mm_per_s": -0.75, "Vzz_1e21_V_per_m2": -6.9, "asymmetry": 0.38, "Vzz_axis": "along its bonds to Au and In"}, "Au4": {"isomer_shift_mm_per_s": null, "quadrupole_splitting_mm_per_s": -1.15, "Vzz_1e21_V_per_m2": -10.5, "asymmetry": 0.45, "Vzz_axis": "at 86° to its shortest bond (to In)"}}}, "ground_state": {"method": "r²SCAN", "program": "dft", "energy_above_hull_meV_per_atom": 20, "magnetic_order": "none"}, "notes_on_the_results": {"notes": ["The parameters are for atoms at rest. Velocities are for the γ ray of 77.3 keV. The splitting has the sign of eQVzz, for the ground level's tabulated quadrupole moment Q of +547 mb (Stone, IAEA, INDC(NDS)-0833, 2021). A site's number counts its element's sites in the structure's order.", "At Au1 the isomer shift comes out as +0.26 mm/s.", "At Au2 the isomer shift comes out as +0.06 mm/s.", "At Au2, a coarser mesh of k-points changes the quadrupole splitting by 0.03 mm/s.", "At Au3 the isomer shift comes out as +0.61 mm/s.", "At Au3, a coarser mesh of k-points changes the quadrupole splitting by 0.06 mm/s.", "At Au4 the isomer shift comes out as +0.36 mm/s.", "By Löwdin's projections in the DFT code, Au1's d orbitals hold 9.73 electrons, and dxy + dx²−y² − (dxz + dyz)/2 − dz² is +0.01, with z along the axis of Vzz; Au3's d orbitals hold 9.70 electrons, and dxy + dx²−y² − (dxz + dyz)/2 − dz² is +0.01, with z along the axis of Vzz; Au4's d orbitals hold 9.72 electrons, and dxy + dx²−y² − (dxz + dyz)/2 − dz² is −0.04, with z along the axis of Vzz. These counts move charge from anions to cations, so they compare only between sites with like neighbours, and to about 0.03 electron. A positive imbalance makes Vzz more positive, but uneven p orbitals, which aren't counted, often outweigh it.", "The isomer shift is against a source in Pt, from the density at the nucleus by a straight line that is fitted to the measured shifts of 12 sites. It misses those by nearly a fifth of their range, so the shift isn't given as a value.", "The remaining notes are on the crystal's structure and ground state.", "Another structure of this formula, one built by analogy with a form of Au₈Al₃, in space group R-3c, lies 10 meV per atom below the crystal."]}, "run_times": {"this_property": ["r²SCAN single point with electric field gradients (11 atoms, 960 k-points): 47 s on 16 vCPUs (Intel Xeon).", "r²SCAN single point with electric field gradients on a coarser k-mesh as a check (11 atoms, 480 k-points): 80 s on 4 vCPUs (Intel Xeon).", "r²SCAN single point (11 atoms, 480 k-points): 22 s on 16 vCPUs (AMD EPYC).", "Together these used 24 vCPU-minutes."]}}